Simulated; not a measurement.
{"formula": "MgAl2O4", "space_group": "Fd-3m", "property": "a dopant's or impurity's charge states, levels and formation energy", "of": {"defect": "interstitial Li"}, "series": ["Guests between the atoms in MgAl2O4 (Fd-3m)", "Li between the atoms in different crystals"], "results": {"r²SCAN": {"method": {"name": "r²SCAN supercell at one k-point, searched from several starting structures in PBEsol, corrected for its size, and set against HSE06's band edges, with the energies of the states that are stable or nearly so from a larger supercell of 182 atoms", "program": "VASP 6.6.1 for the supercells and the alignment of the band edges, and our DFT code for the host's permittivities, gap in HSE06 and competing phases, with our own scripts for the search, the relaxations and the size correction", "known_error": "As it's run here, against 10 measured levels of interstitials (all in Si or Ge), this method was 0.08 eV off on average, or 7% of the gap (18% at worst), where guessing mid-gap is 27% off. Any that it didn't find in the gap (2) count as at its edge. That passed our mark. The tests of the method as it's run here weren't blind: the calculation, and our rules for which values count, were refined after results on those cases had been seen, though nothing was fitted to them. Formation energies were checked only for 8 interstitial 3d metals in Si, and were 0.43 eV (16%) from measured ones on average, and mostly too low.", "formation_energies": "They are VASP's, all lowered by 0.01 eV, which is our DFT code's difference from it on single points at a charge of +1, each with its own elements. That is because VASP's PAW files here are lighter."}, "values": {"host_band_gap_in_HSE06_eV": 7.18, "stable_charges": [1, 0], "transition_levels": [{"charges": "+1/0", "rests_on": "a hydrogen-like model with r²SCAN's band mass", "above_valence_band_eV": 7.1, "below_conduction_band_eV": 0.08, "kind": "shallow donor"}], "formation_energy_with_fermi_level_at_valence_band_top_eV": {"+1": -2.58, "0": 4.51}, "formation_energy_with_fermi_level_in_mid_gap_eV": 1.01, "growth_for_these_energies": {"favours_the_defect": "most", "chemical_potentials_from_elements_at_0_K_eV": {"Li": -0.65}, "in_equilibrium_with": ["elemental Al", "solid MgO from the Materials Project", "solid LiAlO₂ from the Materials Project"]}}, "bader_charges": {"method": "Bader's partition of r²SCAN's density in our DFT code, on VASP's structures and spins, in units of e. They are usually much smaller than formal charges.", "by_the_cell's_charge": {"+1": {"guest": 0.88, "nearest_neighbours": [{"element": "Mg", "count": 2, "mean_charge": 1.74, "in_the_perfect_crystal": 1.75}, {"element": "O", "count": 6, "mean_charge": -1.73, "in_the_perfect_crystal": -1.73}]}}}, "second_code": {"method": "Our DFT code repeated the stable states in r²SCAN as single points on VASP's structures and spins, with its own PAW files and its own energies of the elements. It then searched each for a lower electronic state, with the spin free and the atoms held. The structures, the band edges, any change in a larger supercell and any hydrogen-like estimate are taken from the first calculation, so those aren't checked.", "formation_energy_from_the_elements_in_mid_gap": {"VASP_eV": 0.37, "dft_eV": 0.36, "difference_as_percent": -2.7}, "search_by_charge": {"+1": "It found no state more than 0.05 eV lower."}}}, "HSE06": {"method": {"name": "HSE06 supercell at one k-point, with the atoms relaxed from where r²SCAN left them after a search in PBEsol, and corrected for its size, with r²SCAN's changes of energy in a larger supercell of 182 atoms", "program": "Our DFT code, after the semilocal runs in VASP 6.6.1, with our own scripts for the search, the relaxations and the size correction", "known_error": "As it's run here, against 9 measured levels of interstitials (all in Si or Ge), this method was 0.13 eV off on average, or 12% of the gap (28% at worst), where guessing mid-gap is 26% off. Any that it didn't find in the gap (2) count as at its edge. That missed our pass mark, since it lacked over a fifth of the levels. It gave no value for 1 more. The tests of the method as it's run here weren't blind: the calculation, and our rules for which values count, were refined after results on those cases had been seen, though nothing was fitted to them."}, "values": {"host_band_gap_eV": 7.18, "stable_charges": [1, 0], "transition_levels": [{"charges": "+1/0", "rests_on": "a hydrogen-like model with r²SCAN's band mass", "above_valence_band_eV": 7.1, "below_conduction_band_eV": 0.08, "kind": "shallow donor"}]}}, "DD-RSH-CAM": {"method": {"name": "DD-RSH-CAM supercell at one k-point, with the atoms relaxed from where r²SCAN left them after a search in PBEsol, and corrected for its size, with r²SCAN's changes of energy in a larger supercell of 182 atoms", "program": "Our DFT code, after the semilocal runs in VASP 6.6.1, with our own scripts for the search, the relaxations and the size correction", "known_error": "As it's run here, against 9 measured levels of interstitials (all in Si or Ge), this method was 0.23 eV off on average, or 20% of the gap (54% at worst), and mostly too high, where guessing mid-gap is 26% off. Any that it didn't find in the gap (2) count as at its edge. That missed our pass mark, since it lacked over a fifth of the levels. It gave no value for 1 more. The tests of the method as it's run here weren't blind: the calculation, and our rules for which values count, were refined after results on those cases had been seen, though nothing was fitted to them."}, "values": {"host_band_gap_eV": 9.23, "stable_charges": [1, 0], "transition_levels": [{"charges": "+1/0", "rests_on": "a hydrogen-like model with r²SCAN's band mass", "above_valence_band_eV": 9.15, "below_conduction_band_eV": 0.08, "kind": "shallow donor"}]}}}, "agreement": "The functionals r²SCAN, HSE06 and DD-RSH-CAM agree that this defect can turn positive (a donor level), and that it is stable at a charge of +1 and 0. A level counts here however deep it is, and needn't dope the crystal. The one level that can be compared is (+1/0): r²SCAN, HSE06 and DD-RSH-CAM make it shallow by the same hydrogen-like model, and differ by under 1% of the gap. These results aren't independent: the hybrids start from r²SCAN's structures and spins, or from each other's, and try no other charge, and r²SCAN takes HSE06's band edges.", "formation_energy_from_the_elements_in_mid_gap": {"about": "The guest comes from its element at 0 K, and any atom that it replaces returns to its own, so no compound limits their chemical potentials. The Fermi level is in the middle of HSE06's gap, and each method has its own lowest charge there. The elements have r²SCAN's structures and magnetic orders in each method, but for weak moments and moves worth under 0.05 eV, and any change that r²SCAN found in a larger supercell is added in each. Unless it's noted otherwise, the r²SCAN and rev-vdW-DF2 values are VASP's, shifted by our DFT code's difference from it on single points in r²SCAN. The HSE06 value comes from the same code and supercells as its levels, with no dispersion forces. The rev-vdW-DF2 value comes from single points in VASP on r²SCAN's structures and spins, at each charge within 0.5 eV of the lowest in r²SCAN. HSE06's and rev-vdW-DF2's formation energies haven't been checked against measurements.", "r²SCAN": {"program": "VASP, shifted towards our DFT code", "charge": 1, "energy_eV": 0.36}, "HSE06": {"program": "our DFT code", "charge": 1, "energy_eV": 0.45, "by_charge_with_fermi_level_at_valence_band_top_eV": {"+1": -3.14}}, "rev-vdW-DF2": {"program": "VASP, shifted towards our DFT code", "charge": 1, "energy_eV": 0.38}, "agreement": {"on_the_sign": "they agree", "spread_eV": 0.09, "spread_as_percent_of_the_mean_size": 23}}, "explaining_quantities": {"about": "These are for the first supercell, and the charges that came out stable, except those whose energy is only an estimate. Each functional relaxes from the last one's structure, and stops once it's predicted to gain under 8 meV more (16 in r²SCAN, after its first step), so distances may be a few hundredths of an Å off its own minimum, or still the last one's. One k-point can split bonds that should be equal, by as much as 6% for a soft centre in a narrow gap, and so a splitting of that size doesn't show a real distortion. A guest's move off its site may be false too. Orbitals are Kohn–Sham ones at the supercell's one k-point, which misses the band edges, and count from that functional's own valence-band top with no correction for the cell's charge, so they aren't transition levels. The nearest atoms needn't all be bonded.", "host_band_edges_on_r²SCAN's_structure_with_the_mean_potentials_aligned": {"r²SCAN": {"valence_band_top_eV": 0.0, "conduction_band_bottom_eV": 6.2}, "HSE06": {"valence_band_top_eV": -0.86, "conduction_band_bottom_eV": 6.32}}, "host_static_permittivity_in_r²SCAN_principal_values": [8.0, 8.0, 8.0], "r²SCAN": {"moments_and_shares": "within VASP's atomic spheres", "by_charge": {"+1": {"no_atom_moved_in_this_functional": true, "nearest_atoms_Å": {"O": [2.04, 2.04, 2.05, 2.06, 2.08, 2.09], "Mg": [2.05, 2.05]}, "largest_move_of_a_host_atom_Å": 0.3, "the_cell's_moment_μB": 0, "highest_filled_orbital": {"eV": -0.06, "percent_on_the_guest": 0}, "lowest_empty_orbital": {"eV": 6.88, "percent_on_the_guest": 1}}}}, "HSE06": {"moments_and_shares": "Hirshfeld's and Voronoi's, in our DFT code", "by_charge": {"+1": {"nearest_atoms_Å": {"Mg": [2.04, 2.04], "O": [2.04, 2.04, 2.05, 2.06, 2.08, 2.09]}, "largest_move_of_a_host_atom_Å": 0.29, "the_cell's_moment_μB": 0, "highest_filled_orbital": {"eV": -0.05, "percent_on_the_guest": 0}, "lowest_empty_orbital": {"eV": 7.9, "percent_on_the_guest": 0}}}}, "DD-RSH-CAM": {"moments_and_shares": "Hirshfeld's and Voronoi's, in our DFT code", "by_charge": {"+1": {"nearest_atoms_Å": {"Mg": [2.03, 2.04], "O": [2.04, 2.04, 2.06, 2.06, 2.09, 2.09]}, "largest_move_of_a_host_atom_Å": 0.29, "the_cell's_moment_μB": 0, "highest_filled_orbital": {"eV": -0.05, "percent_on_the_guest": 0}, "lowest_empty_orbital": {"eV": 10.02, "percent_on_the_guest": 0}}}}}, "structure": {"host": {"relaxed_in": "r²SCAN", "relaxed_by": "our DFT code", "origin_choice": 2, "cell": {"a": 8.085}, "sites": [["Mg", "8a", 0.125, 0.125, 0.125], ["Al", "16d", 0.5, 0.5, 0.5], ["O", "32e", 0.2636, 0.2636, 0.2636]], "starting_structure": "a measured one from the Crystallography Open Database"}, "defect_in_r²SCAN": {"supercell_vectors_Å": [[-8.085, -4.042, 4.042], [-4.042, 4.042, 8.085], [-4.042, 8.085, -4.042]], "the_16_nearest_atoms_from_the_guest_by_charge_Å": {"+1": [["O", -2.04, 0.05, 0.06], ["O", -0.07, 2.03, -0.11], ["Mg", -1.15, -1.21, -1.19], ["O", 0.12, -2.04, 0.08], ["Mg", 1.2, 1.19, 1.16], ["O", -0.05, -0.06, 2.05], ["O", 0.09, 0.05, -2.08], ["O", 2.09, -0.07, -0.08], ["Al", -2.0, -0.01, 2.01], ["Al", -2.01, 2.0, -0.03], ["Al", 0.04, -2.01, 2.02], ["Al", 0.01, 2.0, -2.05], ["Al", 2.06, -2.01, 0.0], ["Al", 2.04, -0.01, -2.03], ["O", -2.12, 1.88, 1.88], ["O", -1.87, -1.9, 2.13]]}}}, "notes": {"on all the methods": ["Charges from +1 to −1 were calculated, in a supercell of 84 atoms whose images lie 9.9 Å apart. There, at one mean-value k-point, away from Γ, VASP relaxed 33 defect structures with PBEsol, and then, with r²SCAN, the best at each charge that the defect held. A relaxation stops, often at its first step in the second functional, once it is predicted to gain under 4 meV more in the first or 8 meV in the second (16 after its first step), and that gain is counted. One that runs out of steps may have up to 50 meV left. The size correction (after Kumagai and Oba) uses a static permittivity of 8.0. Of the structures in PBEsol, 24 began from random places, at a charge of +1. An earlier best structure at each such charge was also relaxed further in PBEsol, towards a tolerance of 0.2 meV. Where PBEsol left other forms near the best there, the lowest few were relaxed in r²SCAN too. That stage found no clearly lower state that is counted.", "Only its likeliest places and some random ones were calculated, so a lower one may have been missed.", "A guest that takes a host atom's site, and leaves that atom between the others, can count as this defect too, but the search often misses such forms. The values aren't compared with those of the two as separate defects, which may cost less.", "Only the nearest neighbours are listed, so longer bonds may be left out.", "Every value leaves out spin–orbit coupling, which in r²SCAN hardly changes the host's gap.", "The host was relaxed with its symmetry kept. On a coarser k-mesh that both codes took, VASP's gap with the supercell's PAW files differs from our DFT code's in HSE06 by −0.018 eV (−0.3%), and in DD-RSH-CAM by −0.079 eV (−0.9%). The conduction-band bottom is set by our DFT code's gap, so depths below it from VASP's cells would change by as much against VASP's own.", "DD-RSH-CAM's share of exact exchange comes from the electronic permittivity in r²SCAN, and wasn't made self-consistent. Fitted to the screening in the random-phase approximation on r²SCAN's bands, its inverse range is 1.50 Å⁻¹.", "The search can still miss a lower structure. In 91 settled defects of a random sample, twelve further random starting structures at each charge that they held lowered the least energy at some Fermi level by over 0.1 eV in 11, in r²SCAN's first supercell. The median of those falls was 0.4 eV (17% of the gap), and the largest 1.9 eV. Counting unstable charges too, 27 of 424 states fell by over 0.1 eV. This record's search had one more round than was tested there, and how often that still misses a structure wasn't measured.", "To scale any error here, 0.1 eV is 1.4% of this crystal's gap in HSE06. The tests and other runs of ours that the methods' notes cite mostly used earlier builds of the programs."], "on r²SCAN": ["Aligned by the mean electrostatic potential, HSE06's valence-band top lies 0.86 eV below r²SCAN's, and its conduction-band bottom 0.11 eV above r²SCAN's, whose gap is 6.20 eV with the supercell's settings. Unless it is said below, a deep level stays put while those edges move, so its depth changes by that edge's shift.", "With r²SCAN, VASP also relaxed the states that are stable or nearly so in a larger supercell, of 182 atoms whose images lie 12.8 Å apart, and corrected them likewise. That changed their energies by −0.01 eV at +1. The results include those changes, while the structures are the first cell's. Any other charge takes the change of the nearest one that was repeated. Counting from the valence-band top, the first cell alone gave (+1/0) shallow, about 0.084 eV from the conduction-band bottom by a hydrogen-like model.", "The level (+1/0) is shallow: no deeper state of its electron was found by a search that began in PBEsol, and a hydrogen-like model with a calculated band mass of 0.4 free-electron masses binds it by roughly 0.084 eV.", "At a charge of +1, it has 6 O at 2.04 to 2.09 Å and 2 Mg at 2.05 Å.", "From its element at 0 K, whatever else that would form, it costs 0.65 eV less.", "O₂ is taken as no richer than at 1000 K and 1 bar, and all else is at 0 K. With the Fermi level less than 2.58 eV above the valence-band top its energy is below zero, so it would form until it had pushed the Fermi level back.", "HSE06 often makes so wide a gap too narrow, by a few tenths of an eV or, in the widest, by over 2 eV, so levels may lie further from one edge or both than is given, and one just inside the true gap may be missed. The edges' error also passes into the formation energies of charged states, and of those with a shallow or localised carrier.", "The chemical potentials rest on energies at 0 K in r²SCAN, by our DFT code, of the elements, the host and any competing phases, each relaxed within its symmetry and searched for lower magnetic states in small cells. Those phases were picked from lists of known and predicted crystals by earlier calculations and learned potentials' estimates, so one may have been missed. Unmeasured cells that seem to be only the host with a little of the guest weren't counted."], "on HSE06": ["Our DFT code then relaxed the perfect cell and two of the defect's structures in HSE06, on the same lattice. The perfect cell's atoms hardly moved. The valence-band top and the gap of 7.18 eV are HSE06's by our DFT code for the crystal's own cell, whose atoms were relaxed likewise, but on a k-mesh and with its symmetry kept. That hardly changed the gap.", "At each structure's end our DFT code searched for a lower electronic state, with the net spin free. The atoms were held in that search, so it can miss a state that is lower only once they have moved. For the states that count it found none more than 0.03 eV lower.", "With r²SCAN, VASP also relaxed the states that are stable or nearly so in a larger supercell, of 182 atoms whose images lie 12.8 Å apart, and corrected them likewise. That changed their energies by −0.01 eV at +1. HSE06 wasn't run in that cell, and its energies at those charges are given the same changes. Any other charge takes the change of the nearest one that was repeated.", "As the Fermi level rises through the gap, the defect's charge goes from +1 to 0. (+1/0) is shallow: no deeper state of its electron was found, and a hydrogen-like model with a calculated band mass of 0.4 free-electron masses binds it by roughly 0.084 eV. No negative state was found to be stable in the gap.", "Counting from the valence-band top, the study from r²SCAN's energies, in the same gap, has (+1/0) shallow, about 0.084 eV from the conduction-band bottom by a hydrogen-like model.", "At a charge of +1, it has 2 Mg at 2.04 Å and 6 O at 2.04 to 2.09 Å.", "In HSE06 some of the charge is in a band at a charge of 0, so that state is left out.", "The defect's own relaxation in HSE06 gained 0.00 eV at +1.", "These further numbers aren't settled. A state at a charge of 0 isn't counted, since some of the charge is in a band. If it is counted, then by HSE06's own states, at +1 and 0, (+1/0) lies 0.37 eV inside the conduction band. The energy of so spread an electron depends on the cell. At its one k-point, the perfect crystal's lowest empty level lies 0.78 eV above the conduction-band bottom, and the electron gains up to 0.17 eV by exchange with itself.", "A shallow level's depth isn't the hybrid's own, since the model takes the mass and permittivity that the study in r²SCAN used. HSE06 often makes so wide a gap too narrow, by a few tenths of an eV or, in the widest, by over 2 eV, so levels may lie further from one edge or both than is given, and one just inside the true gap may be missed."], "on DD-RSH-CAM": ["Our DFT code then relaxed the perfect cell and two of the defect's structures in DD-RSH-CAM, on the same lattice. The perfect cell's atoms moved by up to 0.01 Å, which gained 0.05 eV, and the defect's structures were given the same moves beforehand. The valence-band top and the gap of 9.24 eV are DD-RSH-CAM's by our DFT code for the crystal's own cell, whose atoms were relaxed likewise, but on a k-mesh and with its symmetry kept. That narrowed the gap by 0.02 eV. DD-RSH-CAM's share of exact exchange falls from 100% at short range to 34% at long range, which is the inverse of the crystal's electronic permittivity, and is half way between at 0.3 Å.", "At each structure's end our DFT code searched for a lower electronic state, with the net spin free. The atoms were held in that search, so it can miss a state that is lower only once they have moved. For the states that count it found none more than 0.03 eV lower.", "With r²SCAN, VASP also relaxed the states that are stable or nearly so in a larger supercell, of 182 atoms whose images lie 12.8 Å apart, and corrected them likewise. That changed their energies by −0.01 eV at +1. DD-RSH-CAM wasn't run in that cell, and its energies at those charges are given the same changes. Any other charge takes the change of the nearest one that was repeated.", "As the Fermi level rises through the gap, the defect's charge goes from +1 to 0. (+1/0) is shallow: no deeper state of its electron was found, and a hydrogen-like model with a calculated band mass of 0.4 free-electron masses binds it by roughly 0.084 eV. No negative state was found to be stable in the gap.", "Counting from the valence-band top, the study from r²SCAN's energies, in HSE06's gap of 7.2 eV, has (+1/0) shallow, about 0.084 eV from the conduction-band bottom by a hydrogen-like model.", "At a charge of +1, it has 2 Mg at 2.04 Å and 6 O at 2.04 to 2.09 Å.", "In DD-RSH-CAM some of the charge is in a band at a charge of 0, so that state is left out.", "The defect's own relaxation in DD-RSH-CAM gained 0.01 eV at +1.", "These further numbers aren't settled. A state at a charge of 0 isn't counted, since some of the charge is in a band. If it is counted, then by DD-RSH-CAM's own states, at +1 and 0, (+1/0) lies 0.07 eV below the conduction-band bottom. The energy of so spread an electron depends on the cell. At its one k-point, the perfect crystal's lowest empty level lies 0.83 eV above the conduction-band bottom, and the electron gains up to 0.65 eV by exchange with itself.", "A shallow level's depth isn't the hybrid's own, since the model takes the mass and permittivity that the study in r²SCAN used. In our tests on oxides of Zn, Cd or main-group metals, DD-RSH-CAM's gap was usually wider than the measured one, in nine of them by 0.7 eV on average. So this gap may be too wide, and levels may lie nearer one edge or both than is given."]}, "run_times": ["HSE06 single point, with a search for lower states, in our DFT code (84 atoms): 163 s on 8 vCPUs (AMD EPYC).", "HSE06 relaxation, with a search for lower states, in our DFT code, 3 runs (84 to 85 atoms): 75 to 913 s each on 8 vCPUs (AMD EPYC, Intel Xeon).", "HSE06 band edges of the host in our DFT code (14 atoms): 12 s on 16 vCPUs (AMD EPYC).", "HSE06 relaxation of the host's own cell in our DFT code (14 atoms): 20 s on 8 vCPUs (AMD EPYC).", "HSE06 band edges of the host in our DFT code (14 atoms): 80 s on 8 vCPUs (Intel Xeon).", "DD-RSH-CAM single point, with a search for lower states, in our DFT code (84 atoms): 335 s on 8 vCPUs (AMD EPYC).", "DD-RSH-CAM relaxation, with a search for lower states, in our DFT code, 3 runs (84 to 85 atoms): 305 to 1,116 s each on 8 vCPUs (AMD EPYC, Intel Xeon).", "DD-RSH-CAM band edges of the host in our DFT code (14 atoms): 18 s on 16 vCPUs (AMD EPYC).", "DD-RSH-CAM relaxation of the host's own cell in our DFT code (14 atoms): 108 s on 8 vCPUs (Intel Xeon).", "DD-RSH-CAM band edges of the host in our DFT code (14 atoms): 52 s on 8 vCPUs (AMD EPYC).", "HSE06 single point of a reference in our DFT code (1 atoms): 10 s on 8 vCPUs (AMD EPYC).", "r²SCAN single point, with a search for lower states, in our DFT code, 2 runs (84 to 85 atoms): 34 to 41 s each on 8 vCPUs (AMD EPYC).", "r²SCAN single point of a reference in our DFT code (1 atoms): 3 s on 8 vCPUs (AMD EPYC)."]}